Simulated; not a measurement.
{"formula": "Cu3AsSe2S2", "space_group": "C2", "property": "phonon spectrum", "method": {"name": "harmonic phonons by finite displacements in r²SCAN", "program": "The DFT code for the forces and phonopy 4.13 for the interpolation, with our own scripts for the force constants and sums", "known_error": "In our tests on crystals that r²SCAN makes metals without moments, the entropy at 298 K was typically 2% from the measured one and at worst 13% too low (13 crystals), the highest optical frequency at Γ, without any longitudinal shift, typically 4% and at worst 14% (14), and the zone's boundary wasn't tested."}, "notes": ["The force constants are from frozen waves at 6 distinct wavevectors, on a superlattice that is at least 10 Å across.", "The electrons are smeared by 0.15 eV, which weakens any anomaly that comes from the Fermi surface.", "The sums over the modes are given whether or not the crystal survives to each temperature, and leave out anharmonicity, thermal expansion and the electrons' part.", "The k-points can move a metal's low modes far: in our tests a denser mesh raised one by half in one metal, and made a large imaginary one real in another.", "An instability that the Fermi surface causes between the calculated wavevectors could be missed, as could a weak one to a uniform strain.", "The Debye temperature is that of a Debye spectrum with the same mean frequency, and can lie far from the usual one, which rests on the sound waves.", "The dispersion's lines are in the reciprocal axes of the conventional cell, and run from Γ up to the wave that doubles the primitive cell. A point with * is interpolated, which is least sure for the lowest branches, and can make a real mode imaginary.", "Wavevectors q are in the reciprocal axes of the conventional cell.", "The remaining notes are on the crystal's structure and ground state.", "r²SCAN puts Cu's and Ag's filled d levels too high, so such a compound's gap is typically 0.6 to 1.1 eV too narrow, and can close."], "caution": "Some of these results are doubtful; see the notes after them.", "values": {"has_imaginary_modes": false, "highest_frequency_cm-1": 310, "optical_frequencies_at_gamma_cm-1": [67, 68, 81, 96, 98, 105, 140, 146, 170, 181, 181, 188, 190, 196, 231, 271, 271, 281, 292, 294, 301], "frequencies_at_zone_boundary_cm-1": {"q = (1, 0, 0)": [51, 51, 63, 66, 73, 83, 84, 91, 119, 124, 148, 154, 173, 184, 190, 194, 207, 234, 273, 273, 291, 293, 305, 308], "q = (1/2, 1/2, 1/2)": [54, 56, 59, 61, 63, 72, 78, 97, 129, 136, 148, 154, 176, 180, 191, 194, 206, 232, 266, 270, 283, 296, 298, 310], "q = (1/2, 1/2, 0)": [58, 64, 67, 69, 76, 88, 97, 104, 123, 128, 140, 160, 177, 183, 189, 196, 198, 229, 266, 282, 284, 287, 302, 308], "q = (0, 0, 1/2)": [58, 59, 67, 72, 79, 86, 98, 103, 124, 126, 141, 160, 178, 183, 190, 197, 202, 226, 273, 277, 289, 290, 297, 300], "q = (1, 0, 1/2)": [58, 61, 63, 75, 78, 85, 96, 101, 128, 129, 144, 151, 176, 180, 192, 195, 198, 228, 271, 276, 276, 296, 308, 308]}, "dispersion_cm-1": {"(ζ, 0, 0)": {"ζ = 0": [0, 0, 0, 67, 68, 81, 96, 98, 105, 140, 146, 170, 181, 181, 188, 190, 196, 231, 271, 271, 281, 292, 294, 301], "ζ = 1/4*": [20, 20, 34, 67, 68, 79, 94, 96, 103, 139, 147, 168, 177, 184, 188, 192, 196, 232, 269, 273, 285, 287, 299, 301], "ζ = 1/2*": [37, 37, 63, 66, 69, 76, 90, 92, 100, 138, 147, 164, 175, 184, 189, 194, 200, 233, 270, 275, 285, 291, 301, 304], "ζ = 3/4*": [48, 48, 64, 65, 73, 83, 87, 91, 103, 134, 148, 157, 174, 184, 189, 194, 205, 234, 272, 274, 288, 294, 303, 307], "ζ = 1": [51, 51, 63, 66, 73, 83, 84, 91, 119, 124, 148, 154, 173, 184, 190, 194, 207, 234, 273, 273, 291, 293, 305, 308]}, "(0, ζ, 0)": {"ζ = 0": [0, 0, 0, 67, 68, 81, 96, 98, 105, 140, 146, 170, 181, 181, 188, 190, 196, 231, 271, 271, 281, 292, 294, 301], "ζ = 1/4*": [38, 42, 62, 68, 72, 80, 91, 95, 107, 139, 144, 167, 179, 183, 189, 190, 197, 231, 273, 273, 282, 292, 295, 301], "ζ = 1/2*": [58, 62, 67, 68, 78, 91, 93, 106, 118, 134, 140, 160, 179, 181, 191, 192, 200, 228, 271, 273, 286, 294, 299, 307], "ζ = 3/4*": [54, 60, 67, 70, 73, 88, 88, 96, 124, 129, 144, 155, 176, 182, 190, 195, 203, 231, 271, 272, 290, 293, 305, 308], "ζ = 1": [51, 51, 63, 66, 73, 83, 84, 91, 119, 124, 148, 154, 173, 184, 190, 194, 207, 234, 273, 273, 291, 293, 305, 308]}, "(0, 0, ζ)": {"ζ = 0": [0, 0, 0, 67, 68, 81, 96, 98, 105, 140, 146, 170, 181, 181, 188, 190, 196, 231, 271, 271, 281, 292, 294, 301], "ζ = 1/8*": [17, 25, 39, 68, 70, 79, 94, 97, 105, 139, 146, 168, 180, 182, 188, 192, 196, 231, 272, 274, 281, 292, 294, 301], "ζ = 1/4*": [35, 44, 69, 70, 76, 80, 90, 96, 106, 139, 145, 165, 178, 182, 189, 194, 199, 229, 273, 277, 283, 291, 293, 300], "ζ = 3/8*": [49, 57, 69, 72, 79, 87, 96, 104, 106, 136, 142, 162, 178, 183, 190, 196, 201, 227, 273, 277, 288, 290, 295, 300], "ζ = 1/2": [58, 59, 67, 72, 79, 86, 98, 103, 124, 126, 141, 160, 178, 183, 190, 197, 202, 226, 273, 277, 289, 290, 297, 300]}}, "density_of_states": {"bin_width_cm-1": 20, "percent_of_modes": [0, 1, 7, 15, 10, 3, 6, 7, 6, 14, 2, 4, 0, 9, 10, 7]}, "mean_frequency_cm-1": 168, "mean_frequency_by_element_cm-1": {"Cu": 123, "As": 178, "Se": 148, "S": 251}, "debye_temperature_of_the_mean_frequency_K": 323, "widest_gap_cm-1": 30, "branch_groups": [{"branches": 17, "range_cm-1": [0, 207], "kinetic_energy_percent": {"Cu": 49, "Se": 33, "As": 10}}, {"branches": 1, "range_cm-1": [226, 234], "kinetic_energy_percent": {"As": 57, "Se": 32}}, {"branches": 6, "range_cm-1": [264, 310], "kinetic_energy_percent": {"S": 78, "As": 11}}], "zero_point_energy_meV_per_atom": 31.3, "vibrational_free_energy_meV_per_atom": {"50 K": 31, "100 K": 26, "200 K": 6, "298 K": -25, "600 K": -163, "1000 K": -406}, "vibrational_entropy_J_per_K_mol_atoms": {"50 K": 4.5, "100 K": 12.6, "200 K": 25.8, "298 K": 34.8, "600 K": 51.6, "1000 K": 64.2}, "isochoric_heat_capacity_J_per_K_mol_atoms": {"50 K": 8.0, "100 K": 15.7, "200 K": 21.7, "298 K": 23.3, "600 K": 24.5, "1000 K": 24.8}, "isochoric_specific_heat_at_298_K_J_per_g_K": 0.383, "mean_on_site_force_constant_N_per_m": {"Cu": 71, "As": 170, "Se": 119, "S": 130}, "rms_displacement_along_one_axis_at_298_K_Å": {"Cu": 0.124, "As": 0.09, "Se": 0.1, "S": 0.1}, "rms_displacement_along_one_axis_at_0_K_Å": {"Cu": 0.052, "As": 0.041, "Se": 0.043, "S": 0.052}, "rms_displacement_by_axis_at_298_K_Å": {"Cu": {"a": 0.124, "b": 0.125, "c": 0.124}, "As": {"a": 0.09, "b": 0.09, "c": 0.09}, "Se": {"a": 0.102, "b": 0.101, "c": 0.099}, "S": {"a": 0.101, "b": 0.1, "c": 0.101}}}, "structure": {"cell": {"a": 12.012, "b": 5.402, "c": 5.421, "beta": 116.32}, "sites": [["Cu", "2a", 0, 0, 0], ["Cu", "4c", 0.2502, 0.4807, 0.2779], ["As", "2b", 0, 0.4658, 0.5], ["Se", "4c", 0.1302, 0.7299, 0.8806], ["S", "4c", 0.1252, 0.2283, 0.3742]], "relaxed_in": "r²SCAN", "starting_structure": "a calculated one from the Open Quantum Materials Database"}, "ground_state": {"method": "r²SCAN", "program": "dft", "energy_above_hull_meV_per_atom": 24, "magnetic_order": "none"}, "notes_on_the_results": {"notes": ["The zone's boundary is listed only where a wave doubles the cell. The softest mode there has 60% of its kinetic energy on Cu and 33% on Se. Cu moves furthest.", "It's calculated as a metal, without LO–TO splitting, so if the real crystal has a gap, the top of each band of modes may be too low."]}, "run_times": {"this_property": ["r²SCAN single point, 114 runs: from 14 s (8 atoms, 600 k-points) to 83 s (16 atoms, 300 k-points) on 16 vCPUs, summing to 88 min.", "phonopy, phonon spectrum and thermal properties from given force constants (8 atoms): 2 s on 4 vCPUs (AMD EPYC).", "phonopy, phonon density of states from given force constants (8 atoms): 1 s on 4 vCPUs (AMD EPYC).", "phonopy, phonon dispersion from given force constants (8 atoms): 1 s on 4 vCPUs (AMD EPYC).", "Together these used 23 vCPU-hours."]}}